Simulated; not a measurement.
{"material": "Two layers of WSe₂, antiparallel", "series": ["One layer on WSe₂, antiparallel, on a common lattice: the upper layer changes", "WSe₂ on one layer, antiparallel, on a common lattice: the lower layer changes", "Bilayers of one compound, trigonal prismatic (H), with a centre of inversion: the compound changes"], "method": "Plane-wave PAW DFT in VASP, with static nuclei and a dipole correction, for a free-standing stack. It's relaxed in r²SCAN+rVV10 at 380 eV and 12×12 k-points, and again in each of rev-vdW-DF2, optB86b-vdW and LDA, on that method's own lattice. The lattice is the lone layer's. HSE06-D3(BJ) gives single points on the r²SCAN+rVV10 structures, at 350 eV and 9×9 k-points. The RPA is a single point on PBEsol's orbitals at the r²SCAN+rVV10 structures, at 350 eV and 6×6 k-points in a cell 21 Å high, extrapolated from a response of up to 150 eV, without its long-wave term. Levels are generalised Kohn–Sham ones, on the mesh and the lines of symmetry, or for HSE06 on its mesh and at the main method's edges and valleys. Spin–orbit coupling is left out unless it's named, and starts with spin were tried in r²SCAN+rVV10. Each layer's type of structure is assumed, and it may never have been made in that form. The whole upper layer is shifted along the cell's long diagonal, and at each shift only its mean place in the plane is held. Each stacking keeps its symmetry, which in the hollows is threefold. Barriers and stresses are read from a Fourier series through those energies and slopes. Real bilayers switch by moving their walls, so the barrier gives no coercive field. The FFT grids are set by hand, so that compared runs share them, and VASP warns wherever one is under its accurate size.", "definitions": "In the eclipsed stacking the facing anions lie over each other, and the hollow ones are a third and two thirds of the cell's long diagonal from it. A stacking's letters are its planes' sites from the bottom, with capitals for the anions and a space between layers. Two layers are parallel if the sites run the same way from the first plane of each to its second. The binding energy is against the layers alone on the same lattice, per area of one interface, and a spacing is between the facing planes of atoms.", "known_errors": ["Against measurements, r²SCAN+rVV10's mean absolute error, as a share of their mean, is 16% for the steps of BN's and four dichalcogenides' parallel stacks of 2 to 6 layers (chiefly Wang et al., arXiv:2108.07659, and Cao et al., arXiv:2407.20303; 14 values, mostly too low; 18% in changes between like cases, with 13 of 16 the right way; mark met); 2.8% for a BN bilayer's steps up to 1.7 GPa (arXiv:2609.30491; 5 values, mostly too high; 13% in changes between like cases, with 10 of 10 the right way; mark met); 6% for the splittings at K between the layers of WSe₂ (2 values; 36% in changes between like cases, with 1 of 1 the right way; mark met); 7% for bilayers' shear modes (10 values, mostly too low; 29% in changes between like cases, with 4 of 4 the right way; mark met); 6% for their breathing modes (7 values, mostly too low; 48% in changes between like cases, with 5 of 5 the right way; mark met); 51% for a shear wall's width in WS₂ (Weston et al., arXiv:1911.12664, who don't define it; 1 value, too high; mark missed); 0.3% for hexagonal layers' lattice constants, against their bulk crystals' (11 values, mostly too high; 2.2% in changes between like cases, with 53 of 53 the right way; mark met); 1.6% for the distances between layers' middles, against their bulk crystals' (13 values, mostly too high; 3.4% in changes between like cases, with 67 of 67 the right way; mark met). The marks are our own, and were set beforehand.", "Barriers and binding energies weren't checked against measurements. In an early sample of these bilayers, the bridge's energy differs from the RPA's by 6% (40 cases, and 30% at worst) in r²SCAN+rVV10, and by 77% (40 cases, mostly above, and 124% at worst) in HSE06-D3(BJ). Neither the RPA nor HSE06-D3(BJ) has its own spacings, on which that energy depends steeply.", "The LDA has no long-range dispersion. Its binding energies in an early sample of bilayers differ from r²SCAN+rVV10's by 34% (144 cases, mostly below, and 50% at worst).", "In an early sample, Quantum ESPRESSO differs from VASP by 7% (47 cases, mostly below, and at worst −9.9 against +1.9 mV) in the step, and 11% (56 cases, mostly below, and 18% at worst) in the bridge's energy. Each such percentage is the sum of the differences' sizes over the sum of the values'. A later case can differ by more than the sample's worst.", "A Janus layer's own step differs between the codes through Quantum ESPRESSO's potentials, which were made for PBE. In one MoSSe layer its step is 11% under VASP's with PseudoDojo's and 5% over with SG15's, while harder potentials move VASP's by under 2%.", "Band edges and gaps weren't checked against measurements. These methods' gaps, HSE06's included, are usually under a free layer's quasiparticle gap."], "layers_from_the_bottom": [{"layer": "WSe₂", "structure": "trigonal prismatic (H)", "r²SCAN+rVV10": {"own_lattice_constant_A": 3.303, "strain_percent": 0.0, "size_of_its_own_step_V": 0.0}}], "symmetry": "The pair has a centre of inversion at every shift, so no stacking has a dipole, and it isn't a sliding ferroelectric.", "lattice_constant_A": {"r²SCAN+rVV10": 3.303, "rev-vdW-DF2": 3.299, "optB86b-vdW": 3.297, "LDA": 3.252}, "binding_energy_in_the_lower_hollow_meV_per_A2": {"r²SCAN+rVV10": 21.91, "LDA": 13.55}, "stackings": {"first hollow": {"sites": "AbA BaB", "spacing_A": {"r²SCAN+rVV10": 3.266, "rev-vdW-DF2": 3.175, "optB86b-vdW": 3.188, "LDA": 3.064}, "upward_force_left_on_the_upper_layer_eV_per_A_per_cell": {"HSE06-D3(BJ)": -0.167}, "shear_mode_of_rigid_layers_per_cm": {"r²SCAN+rVV10": 14.9, "optB86b-vdW": 15.6, "LDA": 17.8}, "breathing_mode_of_rigid_layers_per_cm": {"r²SCAN+rVV10": 25.9, "rev-vdW-DF2": 26.8, "optB86b-vdW": 26.3, "LDA": 27.7}, "gap_eV": {"r²SCAN+rVV10": 1.52, "rev-vdW-DF2": 1.322, "rev-vdW-DF2 with spin–orbit coupling": 1.142, "optB86b-vdW": 1.346, "LDA": 1.262, "HSE06": 1.928}, "valence_and_conduction_edges_against_the_vacuum_above_eV": {"r²SCAN+rVV10": [-5.227, -3.707], "rev-vdW-DF2": [-5.237, -3.915], "rev-vdW-DF2 with spin–orbit coupling": [-5.092, -3.951], "optB86b-vdW": [-5.2, -3.854], "LDA": [-5.221, -3.96], "HSE06": [-5.413, -3.485]}, "their_places": {"r²SCAN+rVV10": ["Γ, with 50% and 50% on the layers from the bottom", "0.53 of the way from Γ to K, with 50% and 50% on the layers from the bottom"], "rev-vdW-DF2 with spin–orbit coupling": ["K, with 50% and 50% on the layers from the bottom", "0.53 of the way from Γ to K, with 50% and 50% on the layers from the bottom"], "HSE06": ["Γ, with 50% and 50% on the layers from the bottom", "0.53 of the way from Γ to K, with 50% and 50% on the layers from the bottom"]}}, "second hollow": {"sites": "AbA CbC", "energy_over_the_first_hollow_meV_per_cell": {"r²SCAN+rVV10": 22.82, "LDA": 37.46, "HSE06-D3(BJ)": 37.67, "RPA@PBEsol": 23.86}, "spacing_A": {"r²SCAN+rVV10": 3.381, "rev-vdW-DF2": 3.292, "optB86b-vdW": 3.306, "LDA": 3.235}, "upward_force_left_on_the_upper_layer_eV_per_A_per_cell": {"HSE06-D3(BJ)": -0.154}, "shear_mode_of_rigid_layers_per_cm": {"r²SCAN+rVV10": 9.7, "optB86b-vdW": 9.9, "LDA": 9.1}, "breathing_mode_of_rigid_layers_per_cm": {"r²SCAN+rVV10": 22.7, "rev-vdW-DF2": 23.2, "optB86b-vdW": 23.0, "LDA": 21.4}, "gap_eV": {"r²SCAN+rVV10": 1.612, "rev-vdW-DF2": 1.421, "rev-vdW-DF2 with spin–orbit coupling": 1.182, "optB86b-vdW": 1.446, "LDA": 1.42, "HSE06": 1.995}, "valence_and_conduction_edges_against_the_vacuum_above_eV": {"r²SCAN+rVV10": [-5.269, -3.657], "rev-vdW-DF2": [-5.283, -3.861], "rev-vdW-DF2 with spin–orbit coupling": [-5.086, -3.903], "optB86b-vdW": [-5.247, -3.801], "LDA": [-5.314, -3.894], "HSE06": [-5.458, -3.464]}, "their_places": {"r²SCAN+rVV10": ["Γ, with 50% and 50% on the layers from the bottom", "K, with 50% and 50% on the layers from the bottom"], "rev-vdW-DF2 with spin–orbit coupling": ["K, with 50% and 50% on the layers from the bottom", "0.56 of the way from Γ to K, with 50% and 50% on the layers from the bottom"], "HSE06": ["Γ, with 50% and 50% on the layers from the bottom", "K, with 50% and 50% on the layers from the bottom"]}}, "bridge": {"sites": "midway between the hollows", "energy_over_the_first_hollow_meV_per_cell": {"r²SCAN+rVV10": 23.64, "LDA": 33.16, "HSE06-D3(BJ)": 42.89, "RPA@PBEsol": 23.93}, "spacing_A": {"r²SCAN+rVV10": 3.41, "LDA": 3.261}, "upward_force_left_on_the_upper_layer_eV_per_A_per_cell": {"HSE06-D3(BJ)": -0.152}}, "eclipsed": {"sites": "AbA AcA", "energy_over_the_first_hollow_meV_per_cell": {"r²SCAN+rVV10": 72.33, "LDA": 73.96, "HSE06-D3(BJ)": 141.6}, "spacing_A": {"r²SCAN+rVV10": 3.853, "rev-vdW-DF2": 3.762, "optB86b-vdW": 3.769, "LDA": 3.763}, "upward_force_left_on_the_upper_layer_eV_per_A_per_cell": {"HSE06-D3(BJ)": -0.129}}}, "sliding_between_the_hollows": {"methods_agree_on_the_lower_hollow": "yes", "barrier_from_the_lower_hollow_meV_per_cell": {"r²SCAN+rVV10": 26.3, "LDA": 39.17}, "barrier_from_the_lower_hollow_meV_per_A2": {"r²SCAN+rVV10": 2.783, "LDA": 4.275}, "barrier_from_the_higher_hollow_meV_per_cell": {"r²SCAN+rVV10": 3.48, "LDA": 1.71}, "largest_shear_stress_out_of_the_lower_hollow_MPa": {"r²SCAN+rVV10": 572.0, "LDA": 832.0}}, "r²SCAN+rVV10_along_the_long_diagonal": {"shift_from_the_eclipsed_stacking_A": [0.0, 0.954, 1.907, 2.384, 2.861, 3.337, 3.814, 4.768], "energy_meV_per_cell": [72.33, 46.4, 0.0, 10.74, 23.64, 25.87, 22.82, 50.92], "spacing_A": [3.853, 3.606, 3.266, 3.335, 3.41, 3.411, 3.381, 3.635]}, "second_code": {"method": "rev-vdW-DF2 in Quantum ESPRESSO, with PseudoDojo's norm-conserving potentials at 90 Ry, on VASP's structures", "bridge's_energy_over_the_first_hollow_meV_per_cell": {"Quantum ESPRESSO": 22.53}, "first_hollow's_step_mV": {"VASP": 0.0, "Quantum ESPRESSO": 0.0}}, "r²SCAN+rVV10_structure_in_the_first_hollow": {"cell_A": [[2.8606, -1.6516, 0.0], [2.8606, 1.6516, 0.0], [0.0, 0.0, 24.0]], "fractional_positions": {"Se": "0.0000 0.0000 0.2930; 0.0000 0.0000 0.4320; 0.3333 0.3333 0.5680; 0.3333 0.3333 0.7070", "W": "0.3333 0.3333 0.3624; 0.0000 0.0000 0.6376"}}, "run_times": ["rev-vdW-DF2 single point in Quantum ESPRESSO, 3 runs (6 atoms): 288 to 374 s each on 16 vCPUs (AMD EPYC, Intel Xeon)."]}